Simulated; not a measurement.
{"formula": "Cu3NbSe4", "space_group": "P-43m", "property": "vacancy", "of": {"defect": "Cu vacancy", "charge": 0}, "method": {"name": "r²SCAN supercell, relaxed in a fixed cell", "program": "dft", "known_error": "In 25 pure metals the vacancy's energy was 0.3 eV from the measured one on average and up to 1.1 eV off, and five vacancies other than O's in compounds with a gap were 0.2 to 1.1 eV too low; no alloy or metallic compound was checked, and of magnetic compounds only two oxides, whose O vacancies were 0.3 and 0.9 eV too high."}, "notes": ["It is in a supercell of 64 atoms that repeats every 11.3 Å.", "In the compound the chemical potential of Cu is at most its element's, and wherever it is lower, the vacancy costs less by as much.", "This functional tends to spread holes that may really be localised, with a distortion and a deep level, and no starting structure was made to localise a single one.", "Only the neutral defect was calculated, though in a crystal with a gap a charged one may cost less.", "The remaining notes are on the crystal's structure and ground state.", "r²SCAN puts Cu's and Ag's filled d levels too high, so such a compound's gap is typically 0.6 to 1.1 eV too narrow, and can close."], "caution": "Some of these results are doubtful; see the notes after them.", "values": {"formation_energy_with_its_atom_put_in_its_element_eV": 1.06, "the_same_with_no_atom_moved_eV": 1.15, "element_as": "fcc Cu (space group Fm-3m)", "change_of_net_moment_muB": null}, "structure": {"cell": {"a": 5.663}, "sites": [["Cu", "3c", 0, 0.5, 0.5], ["Nb", "1b", 0.5, 0.5, 0.5], ["Se", "4e", 0.2505, 0.2505, 0.2505]], "relaxed_in": "r²SCAN", "starting_structure": "a calculated one from the Materials Project"}, "ground_state": {"method": "r²SCAN", "program": "dft", "energy_above_hull_meV_per_atom": 0, "magnetic_order": "none"}, "notes_on_the_results": {"notes": ["Relaxing moves the nearest atoms: 4 Se by 0.03 Å outwards; 2 Nb by 0.05 Å inwards.", "It has no moment in this cell, where both spins share an odd number of electrons equally, though a lone vacancy would have at least one unpaired. The crystal's gap in r²SCAN is 1.54 eV, and the vacancy leaves 1.0 holes in the valence band or near it. Electrons or holes crowd the band of so small a cell, and an estimate of that, 0.04 eV, has been taken off the energy.", "A learned potential (PET-OMat) gave DFT its first guess, and found no other low minimum by pushing the atoms around this vacancy."]}, "run_times": {"this_property": ["The learned potential PET-OMat, relaxations of a supercell with a vacancy (63 atoms, 1 defect position): 51 s on 16 vCPUs (AMD EPYC).", "r²SCAN relaxation in a fixed cell, 2 runs (4 k-points, 4 steps): 19 s (63 atoms) and 19 s (64 atoms) on 16 vCPUs (AMD EPYC).", "r²SCAN single point, 3 runs (63 atoms): from 27 s (4 k-points, spin-polarised) to 39 s (3×3×3 k-mesh) on 16 vCPUs (AMD EPYC), summing to 94 s.", "r²SCAN single point, 3 runs: from 5 s (8 atoms, 32 k-points) to 51 s (63 atoms, 4 k-points) on 4 vCPUs (AMD EPYC), summing to 65 s.", "Together these used 53 vCPU-minutes.", "Its runs, timed or not, include those on the perfect crystal, but not any shared ones behind its element's energy."]}}